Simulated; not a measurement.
{"subject": "Diffusion of one Ta adatom on 4H-SiC(0001), with one H on each top Si atom", "series": ["Adatoms on 4H-SiC(0001), with one H on each top Si atom, in which the adatom changes"], "substrate": "The cell has C₄₈H₂₄Si₄₈ and one adatom, in 10.65 × 10.65 Å at 120°, and is 26.3 Å high. The slab was cut from the bulk crystal, with 4 bilayers and an H-capped back. The lowest bilayer and its H are held. Its lattice constants are r²SCAN+rVV10's. It ends on a hexagonally stacked bilayer, which is one of this polytype's two sorts of terrace. The clean slab was relaxed in each semilocal method, also from one random shake, which found nothing lower by over 0.02 eV.", "method": {"r²SCAN+rVV10": "Plane-wave PAW in the DFT code, with a cutoff of 510 eV (the middle of a smooth one), 2 × 2 k-points centred on Γ, Gaussian smearing of 0.01 eV extrapolated to zero, and a dipole correction. Spin is collinear, with a free moment. Each site and saddle is converged to 0.03 eV/Å on DFT's own forces, and each saddle's DFT curvature along its path is negative or nearly zero, unless a doubt says otherwise. Forces had an SCF tolerance of 1e-6 eV an atom, which is looser than the default. Each energy had the default, and the program's search for lower electronic states.", "rev-vdW-DF2": "Converged in the same way in the same cell, with a cutoff of 510 eV. r²SCAN+rVV10's points didn't give its barriers, so it had a search of its own, from those paths.", "PBEsol": "Converged in the same way in the same cell, with a cutoff of 510 eV. r²SCAN+rVV10's points didn't give its barriers, so it had a search of its own, from those paths.", "HSE06+D3(BJ)": "Single points on r²SCAN+rVV10's structures, at 510 eV, with the search for lower electronic states. D3 has its published weights, under which its coefficients can jump along a path, so the barriers are HSE06's without it. Only each route's highest saddle was repeated.", "search": "The learned potential PET-MAD-S v1.6.0, corrected to this case's 229 r²SCAN+rVV10 points, proposed the structures. From 6 unlike places it found 2 sites and traced 10 paths between sites. Exchange with the surface's atoms isn't covered. Every energy here is DFT's, but which sites a saddle joins, and the stability of each point in other directions, rest on that corrected potential. Two uncorrected potentials also relaxed starts on and between the surface's caps, and gave no new low site. One more round let routes stop at minima beneath the surface that lie above the lowest site, and gave no clearly lower route on the corrected potential.", "left_out": "The energies have no zero-point or thermal part, and no spin–orbit coupling. The cell is neutral, and the surface has no defects but those named."}, "known_errors": ["Against 87 measured barriers on flat faces, mostly of metals, r²SCAN+rVV10's median error is 26% (0.08 eV), more often too high than too low, which misses our mark of 20%. Between cases that share an adatom or a substrate and differ by over 0.1 eV, it has the right order in 169 of 186 pairs, with a mean error of 47% of the mean difference. The measurements have errors too, and those of different laboratories sometimes differ severalfold. Only 9 of them aren't on metals (Ge(001), Si(001), TiO2(110), graphene), and there the median error is 31% (0.09 eV), or 26% in PBEsol.", "Against 26 measured adsorption energies of metal atoms, nearly all on metals, r²SCAN+rVV10's median error is 26% (0.53 eV; always guessing the measured median gives 15%), and it binds too strongly in 21. That misses our mark of 10%.", "A harder search from other starts, begun on another potential, was made for 19 random cases of this sort (4 slower ones, on the less symmetric faces above all, had not ended, and may do worse). It changed 1 of 18 barriers by over 0.03 eV (+0.12 eV), and 3 more had a value in only one of the searches. Rearranged structures are only met by chance, and it met one over 0.1 eV below the usual search's lowest in 4 of those cases. In one its lowest site was 0.1 eV (3%) lower.", "Thicker or wider slabs of this sort weren't tried with an adatom."], "meanings": "An adsorption energy is from the clean slab and the free atom, and is negative where the atom binds. A barrier for hopping is the highest saddle on the lowest route that was found from the adatom's lowest site to a copy of it, less that site's energy. A structure counts as rearranged, and not as a site, if an atom of the slab has left its place, or if the adatom lies over 2 Å below where it would touch the slab from above (by covalent radii). Hydrogen isn't counted in that height, and at a site the hydrogens may have turned, and one may have left its atom, by up to 4.2 Å.", "doubts": ["Some of these results are doubtful; see the notes after them."], "energies_eV": {"adsorption energy": {"r²SCAN+rVV10": -3.404, "rev-vdW-DF2": -3.368, "HSE06+D3(BJ)": -3.564}, "adsorption energy in the rearranged structure": {"r²SCAN+rVV10": -3.758}}, "not_found": ["r²SCAN+rVV10 has no barrier for hopping in the easiest direction, as it didn't converge on a saddle at the top of the path.", "rev-vdW-DF2 has no barrier for hopping in the easiest direction, as the paths that were tried lead down into a rearranged structure.", "PBEsol has no barrier for hopping in the easiest direction, as the paths that were tried lead down into a rearranged structure."], "agreement_between_methods": ["The adsorption energy spans 0.196 eV among these 3 methods, or 6% of their mean size.", "They agree on the sign of each energy that more than one of them gives."], "sites_and_saddles_in_r²SCAN+rVV10": {"lowest site": {"nearest_neighbours_A": "1 H at 1.80, 2 H at 1.86, 1 Si at 2.48, 1 C at 2.55, 2 Si at 2.63", "height_over_the_clean_slab's_outermost_atom_A": 0.38, "most_displaced_atom_of_the_slab": "H, by 2.48 Å, with its neighbours 1 Ta at 1.80 Å", "adatom's_Bader_charge_e": 1.21, "adatom's_Hirshfeld_moment_muB": 0.73, "cell's_moment_muB": 1.0, "highest_filled_and_lowest_empty_level_at_the_sampled_k_points_from_the_vacuum_eV": {"r²SCAN+rVV10": [-4.99, -3.84], "HSE06+D3(BJ)": [-5.25, -3.46]}, "atoms_around_the_adatom_A": "Ta 0.00 0.00 0.00; H 0.22 -0.39 1.74; H -1.83 0.16 -0.26; H 0.78 1.67 -0.26; Si 0.86 -1.49 -1.79; C -0.03 0.06 -2.55; Si 0.88 1.55 -1.94; Si -1.78 0.02 -1.94; H -1.80 -3.04 -0.36; H 3.53 0.04 -0.36; H -1.79 3.10 -0.37; C -0.01 -3.04 -2.48; C 2.64 -1.51 -2.48; C -2.69 -1.51 -2.48; C 2.65 1.57 -2.48; Si -1.78 -3.03 -1.85; C -2.69 1.56 -2.48; Si 3.52 0.02 -1.85; C -0.01 3.11 -2.48; Si -1.79 3.10 -1.86"}, "other site 1": {"energy_over_the_lowest_site_eV": 0.834, "nearest_neighbours_A": "1 H at 1.80, 1 H at 2.02, 1 H at 2.03, 1 Si at 2.56, 1 Si at 3.01", "height_over_the_clean_slab's_outermost_atom_A": 0.79, "most_displaced_atom_of_the_slab": "H, by 2.26 Å, with its neighbours 1 Ta at 1.80 Å", "adatom's_Bader_charge_e": 1.05, "adatom's_Hirshfeld_moment_muB": 2.31, "cell's_moment_muB": 3.0, "highest_filled_and_lowest_empty_level_at_the_sampled_k_points_from_the_vacuum_eV": {"r²SCAN+rVV10": [-4.92, -3.52]}, "atoms_around_the_adatom_A": "Ta 0.00 0.00 0.00; H 1.07 -0.04 1.44; H -1.23 -1.41 -0.75; H -1.22 1.44 -0.75; Si 1.36 0.01 -2.18; Si -1.19 -1.48 -2.34; Si -1.19 1.51 -2.33; C 0.55 -1.55 -2.96; C 0.55 1.57 -2.96; H 1.40 -3.03 -0.80; H 1.40 3.05 -0.80; C -2.13 0.01 -2.93; H -3.86 0.01 -0.80; Si 1.42 -3.06 -2.29; Si 1.42 3.08 -2.30"}, "rearranged structure": {"energy_over_the_lowest_site_eV": -0.354, "nearest_neighbours_A": "1 H at 1.76, 1 H at 1.80, 1 H at 1.87, 1 Si at 2.50, 1 C at 2.52, 1 Si at 2.52, 1 Si at 2.69", "height_over_the_clean_slab's_outermost_atom_A": 0.38, "most_displaced_atom_of_the_slab": "H, by 2.57 Å, with its neighbours 1 Ta at 1.80 Å", "adatom's_Bader_charge_e": 1.37, "adatom's_Hirshfeld_moment_muB": 0.77, "cell's_moment_muB": 1.0, "highest_filled_and_lowest_empty_level_at_the_sampled_k_points_from_the_vacuum_eV": {"r²SCAN+rVV10": [-5.25, -3.67]}, "atoms_around_the_adatom_A": "Ta 0.00 0.00 0.00; H -0.99 -1.34 -0.55; H 0.56 0.06 1.71; H -1.74 0.57 -0.36; Si 0.77 -1.53 -1.83; C -0.14 0.01 -2.52; Si 0.76 1.56 -1.84; Si -1.89 0.01 -1.92; H 3.41 0.01 -0.37; H -1.93 3.10 -0.38; H -1.97 -3.18 -0.37; C 2.54 -1.53 -2.49; C 2.53 1.55 -2.49; Si 3.40 0.01 -1.86; C -0.13 -3.07 -2.47; C -0.13 3.09 -2.48; C -2.80 -1.53 -2.45; C -2.80 1.55 -2.48; Si -1.91 -3.08 -1.85; Si -1.91 3.09 -1.87"}}, "in_the_other_searches": {"rev-vdW-DF2": {"lowest site": {"nearest_neighbours_A": "1 H at 1.81, 2 H at 1.86, 1 Si at 2.49, 1 C at 2.56, 2 Si at 2.64", "size_of_the_adatom's_moment_muB": 0.7}}}, "clean_surface": {"band_edges_on_a_Γ_centred_3x3_mesh_from_the_vacuum_eV": {"r²SCAN+rVV10": [-6.13, -3.29], "HSE06+D3(BJ)": [-6.49, -3.07]}, "the_same_at_the_k_points_of_the_adatom's_runs,_which_can_miss_the_edges": {"r²SCAN+rVV10": [-6.13, -3.29], "HSE06+D3(BJ)": [-6.49, -3.07]}}, "free_atom": {"moment_muB": {"r²SCAN+rVV10": 3.0, "rev-vdW-DF2": 3.0, "PBEsol": 3.0, "HSE06+D3(BJ)": 3.0}}, "notes_on_the_results": {"doubts": ["r²SCAN+rVV10 converged on a lower minimum than the one given, which the search's last paths don't include, so it may have missed a lower site.", "The search met a structure in which the atom has gone beneath the surface, or displaced or reacted with its atoms, and which is 0.35 eV lower in r²SCAN+rVV10 and 0.38 eV lower in rev-vdW-DF2. So any barriers are those of a metastable adatom, and the barrier to that structure, which wasn't calculated, may be lower.", "In r²SCAN+rVV10 a path between sites that is lower than the hop leads down into a rearranged structure, on the corrected potential. It wasn't counted as a hop, so the atom may well sink or react before it hops, and no rates are given.", "At the lowest site one Si–H bond has gone from 1.49 to 3.75 Å, with that H 1.80 Å from the adatom. So the adsorption energy includes a partial or whole reaction with the surface, and a hop may break and remake such bonds."]}, "run_times": ["r²SCAN+rVV10 relaxation of a clean slab (120 atoms): 69 s on 16 vCPUs (AMD EPYC).", "search for sites and paths on the learned potential PET-MAD-S v1.6.0 (121 atoms): 813 s on 16 vCPUs (Intel Xeon).", "r²SCAN+rVV10 single points that steer the search in the DFT code, 20 runs (121 atoms): 74 to 334 s each on 16 vCPUs (AMD EPYC, AMD EPYC 9755, Intel Xeon).", "search for sites and paths on the learned potential PET-MAD-S v1.6.0, corrected to the DFT points so far, 28 runs (121 atoms): 416 to 12,974 s each on 16 vCPUs (AMD EPYC, Intel Xeon).", "r²SCAN+rVV10 points that settle a minimum, and its search for lower states, in the DFT code, 4 runs (121 atoms): 302 to 1,272 s each on 16 vCPUs (AMD EPYC, Intel Xeon).", "r²SCAN+rVV10 points that settle a saddle, and its search for lower states, in the DFT code, 2 runs (121 atoms): 217 to 620 s each on 16 vCPUs (AMD EPYC, Intel Xeon).", "r²SCAN+rVV10 single points that steer the search in the DFT code, 19 runs (121 atoms): 12 to 25 s each on one H100.", "r²SCAN+rVV10 points that settle a saddle, and its search for lower states, in the DFT code, 13 runs (121 atoms): 33 to 132 s each on one H100.", "r²SCAN+rVV10 points that settle a minimum, and its search for lower states, in the DFT code, 5 runs (121 atoms): 47 to 105 s each on one H100.", "search for sites between the caps, on the learned potential PET-MAD-S v1.6.0 (121 atoms): 102 s on 16 vCPUs (AMD EPYC).", "search for sites between the caps, on the learned potential PET-OMat-S v1.0.0 (121 atoms): 91 s on 16 vCPUs (AMD EPYC).", "r²SCAN+rVV10 single point of a clean slab, with the search for lower states, in the DFT code (120 atoms): 82 s on 16 vCPUs (AMD EPYC).", "r²SCAN+rVV10 states of a free atom in the DFT code (1 atoms): 64 s on 8 vCPUs (AMD EPYC).", "r²SCAN+rVV10 single point of a clean slab, for its band edges, in the DFT code (120 atoms): 12 s on one H200.", "rev-vdW-DF2 relaxation of a clean slab, 2 runs (120 atoms): 32 to 186 s each on 16 vCPUs (Intel Xeon, Intel Xeon 6975P-C).", "rev-vdW-DF2 single point of a clean slab, with the search for lower states, in the DFT code (120 atoms): 129 s on 16 vCPUs (Intel Xeon).", "rev-vdW-DF2 states of a free atom in the DFT code (1 atoms): 44 s on 8 vCPUs (AMD EPYC).", "rev-vdW-DF2 points that settle a minimum, and its search for lower states, in the DFT code, 7 runs (121 atoms): 35 to 114 s each on one H100.", "rev-vdW-DF2 single points that steer the search in the DFT code, 29 runs (121 atoms): 11 to 35 s each on one H100.", "rev-vdW-DF2 points that settle a saddle, and its search for lower states, in the DFT code, 6 runs (121 atoms): 39 to 93 s each on one H100.", "PBEsol relaxation of a clean slab, 2 runs (120 atoms): 14 to 62 s each on 16 vCPUs (AMD EPYC, Intel Xeon 6975P-C).", "PBEsol single point of a clean slab, with the search for lower states, in the DFT code (120 atoms): 102 s on 16 vCPUs (Intel Xeon).", "PBEsol states of a free atom in the DFT code (1 atoms): 22 s on 8 vCPUs (AMD EPYC).", "PBEsol points that settle a minimum, and its search for lower states, in the DFT code, 13 runs (121 atoms): 35 to 125 s each on one H100.", "PBEsol single points that steer the search in the DFT code, 23 runs (121 atoms): 11 to 25 s each on one H100.", "PBEsol points that settle a saddle, and its search for lower states, in the DFT code, 6 runs (121 atoms): 33 to 130 s each on one H100.", "HSE06+D3(BJ) single point of a clean slab, with the search for lower states, in the DFT code (120 atoms): 382 s on 32 vCPUs (AMD EPYC).", "HSE06+D3(BJ) states of a free atom in the DFT code (1 atoms): 63 s on 8 vCPUs (AMD EPYC).", "HSE06+D3(BJ) single point of a clean slab, for its band edges, in the DFT code (120 atoms): 96 s on 32 vCPUs (AMD EPYC 9755).", "HSE06+D3(BJ) single points, with the search for lower states, in the DFT code (121 atoms): 30 s on one H100."]}